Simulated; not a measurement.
{"formula": "Cu6GaSi", "space_group": "P-6m2", "property": "electric field gradients and quadrupole couplings", "method": {"name": "r²SCAN", "program": "dft", "known_error": "In our tests on 74 crystals, 83 quadrupole couplings of various elements lay typically 10% from the measured ones, and within 25% four times in five, though small ones can be far off."}, "notes": ["The gradients are for atoms at rest. Vzz is the tensor's principal value of largest size. A coupling is the size of eQVzz/h, for the isotope's tabulated quadrupole moment Q (Stone, IAEA, INDC(NDS)-0833, 2021). A site's number counts its element's sites in the structure's order."], "caution": "Some of these results are doubtful; see the notes after them.", "structure": {"cell": {"a": 5.156, "c": 4.13}, "sites": [["Cu", "3j", 0.4984, 0.5016, 0], ["Cu", "3k", 0.8318, 0.1682, 0.5], ["Ga", "1a", 0, 0, 0], ["Si", "1d", "1/3", "2/3", 0.5]], "relaxed_in": "r²SCAN", "starting_structure": "a calculated one from the Alexandria database"}, "values": {"sites": {"Cu1": {"Vzz_1e21_V_per_m2": -1.07, "asymmetry": 0.39, "Vzz_axis": "at right angles to c", "isotope": "63Cu", "quadrupole_coupling_size_MHz": 5.67, "highest_NQR_line_MHz": 2.91}, "Cu2": {"Vzz_1e21_V_per_m2": -1.25, "asymmetry": 0.78, "Vzz_axis": "at right angles to c", "isotope": "63Cu", "quadrupole_coupling_size_MHz": 6.63, "highest_NQR_line_MHz": 3.64}, "Ga": {"Vzz_1e21_V_per_m2": -0.52, "asymmetry": 0.0, "isotope": "69Ga", "quadrupole_coupling_size_MHz": 2.17, "highest_NQR_line_MHz": 1.08}, "Si": {"Vzz_1e21_V_per_m2": -0.55, "asymmetry": 0.0}}}, "ground_state": {"method": "r²SCAN", "program": "dft", "energy_above_hull_meV_per_atom": 18, "magnetic_order": "none"}, "notes_on_the_results": {"notes": ["At Cu2, a coarser mesh of k-points changes the gradient by 5%.", "By Löwdin's projections, Cu1's d orbitals hold 9.74 electrons, and dxy + dx²−y² − (dxz + dyz)/2 − dz² is −0.02, with z along the axis of Vzz; Cu2's d orbitals hold 9.74 electrons, and dxy + dx²−y² − (dxz + dyz)/2 − dz² is −0.03, with z along the axis of Vzz. These counts move charge from anions to cations, so they compare only between sites with like neighbours, and to about 0.03 electron. A positive imbalance makes Vzz more positive, but uneven p orbitals, which aren't counted, often outweigh it.", "At Ga and Si, a coarser mesh of k-points may change the gradient by up to a quarter, or by 0.04 × 10²¹ V/m² where it is small."]}, "run_times": {"this_property": ["r²SCAN single point with electric field gradients (8 atoms, 5,120 k-points): 31 s on 16 vCPUs (AMD EPYC).", "r²SCAN single point with electric field gradients (8 atoms, 2,352 k-points): 60 s on 4 vCPUs (AMD EPYC).", "r²SCAN single point (8 atoms, 1,200 k-points): 36 s on 4 vCPUs (AMD EPYC).", "Together these used 15 vCPU-minutes."]}}